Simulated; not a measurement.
{"formula": "TlBa2F8", "space_group": "Imm2", "property": "magnetic ground state among collinear orders", "method": {"name": "r²SCAN", "program": "dft", "known_error": "On oxides and halides that come out as metals without a U in our tests, it told rightly whether a magnet has a net moment or is an antiferromagnet in 25 of 44, and gave moments to 32 of 38 that have no magnetic order. Its competing phases and elements may have used any of our builds. Put on one zero, their energies agreed within 0.13 meV per atom in nine of ten, but about one magnetic run in fifty ended in another state."}, "notes": ["The moments are spins alone, and a site's is that within a sphere whose radius is about 0.4 of its atom's shortest bond.", "A label such as F1 counts that element's sites, in the structure's order.", "The values with spin–orbit coupling rest on a further run, with no atom moved and the spins started along c. All the others leave it out.", "Without a U, r²SCAN can turn an insulating oxide or halide with moments into a metal.", "r²SCAN can give a metal moments that are too large, or that the real one lacks, and can choose the wrong order."], "caution": "Some of these results are doubtful; see the notes after them.", "values": {"magnetic_order": "ferromagnetic", "kind_of_order_is_decided_in_this_method": false, "net_moment_μB_per_formula_unit": 1.0, "magnetisation_T": 0.07, "site_moments_μB": {"F1": 0.05, "F2": 0.31, "F3": 0.08}, "spin_polarisation_at_fermi_level_percent": -100, "whole_band_gap_of_the_insulating_spin_eV": 4.36, "with_spin_orbit": {"sizes_of_spin_moments_μB": {"F": {"from": 0.05, "to": 0.3}}, "net_spin_moment_μB_per_formula_unit": 1.0}, "without_it_on_the_same_k_points": {"sizes_of_spin_moments_μB": {"F": {"from": 0.05, "to": 0.31}}, "net_spin_moment_μB_per_formula_unit": 1.0}, "list_of_orders": [{"order": "parallel spins", "energy_meV_per_magnetic_atom": 0}, {"order": "spins opposed in all of the F2–F2 pairs at 3.84 Å, none at 4.63 Å and none at 5.21 Å", "energy_meV_per_magnetic_atom": 1.5}, {"order": "spins opposed in half of the F2–F2 pairs at 3.84 Å, all at 4.63 Å and all at 5.21 Å", "energy_meV_per_magnetic_atom": 4.8}, {"order": "spins opposed in half of the F2–F2 pairs at 3.84 Å, all at 4.63 Å and half at 5.21 Å", "energy_meV_per_magnetic_atom": 7.6}]}, "structure": {"cell": {"a": 5.689, "b": 12.667, "c": 4.626}, "sites": [["Tl", "2a", 0, 0, 0], ["Ba", "4d", 0, 0.3263, 0.0977], ["F", "4c", 0.2383, 0, 0.6194], ["F", "4d", 0, 0.2055, 0.6047], ["F", "8e", 0.2431, 0.1262, 0.1007]], "relaxed_in": "r²SCAN", "starting_structure": "a calculated one from the Alexandria database"}, "ground_state": {"method": "r²SCAN", "program": "dft", "energy_above_hull_meV_per_atom": 71}, "notes_on_the_results": {"notes": ["By their coarse meshes of k-points, the list's energies can be several meV off.", "The polarisation is averaged over about 0.1 eV, and is negative since it favours the minority spin.", "The magnetic order is undecided, since the lowest states are too close to rank with confidence. One of them has opposed spins and no net moment, and the values are for another.", "This is the lowest state found from 12 collinear starts. The list's distances and energies, per magnetic atom, are from rougher runs with fewer k-points, on the structure relaxed from parallel spins. With the full k-points, and relaxed only where that promised a gain, the best other state lies 1.7 meV per magnetic atom higher. The list leaves out further states, from +9.1 up. The atoms that count as magnetic here are 1/4 of the F.", "The ground state's Fermi level lies about 0.3 eV below a gap of about 3.8 eV, with 1 hole between them for every 11 atoms. It is a half-metal, with its gap in the majority spin."]}}